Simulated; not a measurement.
{"formula": "Bi10Mo3O24", "space_group": "C2", "property": "point defect", "of": {"defect": "interstitial H"}, "method": {"name": "HSE06 supercell at one k-point, with the atoms held where r²SCAN left them after a search in PBEsol, and corrected for its size", "program": "VASP 6.6.1, with our DFT code for the band gap and the permittivities, and pydefect 0.10.1 for the correction", "known_error": "This sort of defect wasn't checked systematically, but donors' levels deeper than 0.1 eV were 0.3 eV from measured ones on average, and anion vacancies' 0.5 eV."}, "notes": ["Charges from +1 to −1 were calculated, in a supercell of 74 atoms whose images lie 10.4 Å apart. There, at one mean-value k-point, away from Γ, VASP relaxed eleven defect structures with PBEsol, and then, with r²SCAN, the best at each charge that the defect held. A relaxation stops, often at its first step in the second functional, once it is predicted to gain under 4 meV more in the first or 8 meV in the second, and that gain is counted. One that runs out of steps may have up to 50 meV left. The size correction (after Kumagai and Oba) uses a static permittivity of 24 to 39 by axis.", "Only its likeliest places were calculated, so a lower one may have been missed. Only the nearest neighbours are listed, so longer bonds may be left out.", "The remaining notes are on the crystal's structure and ground state.", "With spin–orbit coupling a gap in r²SCAN is usually too narrow, so it needn't be nearer the real one than the gap without."], "caution": "Some of these results are doubtful; see the notes after them.", "structure": {"cell": {"a": 23.734, "b": 5.658, "c": 8.729, "beta": 95.89}, "sites": [["Bi", "4c", 0.0367, 0.0003, 0.324], ["Bi", "4c", 0.0759, 0.5, 0.5907], ["Bi", "4c", 0.1483, 0.4789, 0.2475], ["Bi", "4c", 0.1929, 0.9182, 0.5458], ["Bi", "4c", 0.2397, 0.4764, 0.8126], ["Mo", "2a", 0, 0.5169, 0], ["Mo", "4c", 0.1265, 0.9575, 0.9251], ["O", "2b", 0, 0.2047, 0.5], ["O", "2b", 0, 0.7186, 0.5], ["O", "4c", 0.0102, 0.3472, 0.8353], ["O", "4c", 0.06, 0.6987, 0.0512], ["O", "4c", 0.0757, 0.892, 0.7666], ["O", "4c", 0.1029, 0.2669, 0.405], ["O", "4c", 0.1086, 0.1364, 0.0813], ["O", "4c", 0.1084, 0.7557, 0.4247], ["O", "4c", 0.171, 0.7153, 0.9892], ["O", "4c", 0.1757, 0.1386, 0.8372], ["O", "4c", 0.1757, 0.5725, 0.6438], ["O", "4c", 0.222, 0.7493, 0.3478], ["O", "4c", 0.2231, 0.2642, 0.313]], "relaxed_in": "r²SCAN", "starting_structure": "a calculated one from the Materials Project"}, "values": {"host_band_gap_eV": 3.82, "stable_charges": [1, 0, -1], "transition_levels": [{"charges": "+1/0", "above_valence_band_eV": 2.94, "below_conduction_band_eV": 0.87}, {"charges": "0/-1", "above_valence_band_eV": 3.29, "below_conduction_band_eV": 0.52}]}, "ground_state": {"method": "r²SCAN", "program": "our DFT code", "energy_above_hull_meV_per_atom": 0, "magnetic_order": "none"}, "notes_on_the_results": {"notes": ["VASP then ran HSE06 on four of the defect's structures and on the perfect cell, with the atoms held. Those are the states that were stable in r²SCAN or might become so, and the hybrid hasn't tested any other charge. The valence-band top is the perfect cell's highest level, moved by r²SCAN's step from its k-point to the true top, and the gap of 3.8 eV is HSE06's by our DFT code. These values leave out spin–orbit coupling, which narrows the ground state's gap by 0.12 eV.", "As the Fermi level rises through the gap, the defect's charge goes from +1 to 0, then −1. (+1/0) lies 2.94 eV above the valence-band top and 0.87 eV below the conduction-band bottom. (0/−1) lies 3.29 eV above the valence-band top and 0.52 eV below the conduction-band bottom.", "Counting from the valence-band top, the study from r²SCAN's energies, in the same gap, has (+1/0) at 2.72 eV; (0/−1) unsettled at 3.33 eV. That study's energy at a charge of 0 isn't plain r²SCAN's, whose self-interaction tends to spread a carrier. The trapped electron's energy is taken from its orbital, as calculated in the same structure without that carrier.", "At a charge of +1, it has 1 O at 0.98 Å, and one O atom has moved 1.0 Å off its site. At a charge of 0, with one unpaired electron and 82% of the atoms' spin on one Mo, it has 1 O at 1.00 Å, and one O atom has moved 1.0 Å towards it. At a charge of −1, it has 2 Bi at 2.12 to 2.25 Å and 1 O at 2.48 Å.", "With self-interaction taken out, the study in r²SCAN traps an electron 1.09 eV from the conduction-band bottom, at a charge of 0. Methods can differ by half an eV or more on such a carrier, even on one structure.", "In the study in r²SCAN, the last electron at a charge of −1 is bound hardly more deeply, if at all, than one that traps itself in the perfect crystal, which gains 0.82 eV with its self-interaction avoided. So it may belong or pass to the host, and that charge may not be stable. In such a compound of Bi and Mo, HSE06's gap may be too wide as well as too narrow, and the levels' depths err with it.", "The remaining notes are on the crystal's structure and ground state.", "The ground state's band edges weren't searched for again with spin–orbit coupling, so its gap with that may be too wide.", "Without spin–orbit coupling, a wide gap in r²SCAN of an oxide of Bi is typically within about 10% of the measured edge of absorption."]}, "run_times": {"this_property": ["Our DFT code, r²SCAN single point (37 atoms, 25 k-points): 18 s on 16 vCPUs (AMD EPYC).", "Our DFT code, HSE06 single point with band energies (37 atoms, 15 k-points, bands at 4 k-points): 6.4 min on 16 vCPUs (AMD EPYC).", "Our DFT code, r²SCAN single point with band energies (37 atoms, 36 k-points, bands at 4 k-points): 24 s on 16 vCPUs (AMD EPYC).", "Our DFT code, r²SCAN DFPT Γ-point phonons, permittivity and Born charges with their ground state (37 atoms, 25 k-points, further k-points of its own for the field's response): 4.8 min on 16 vCPUs (AMD EPYC).", "Our DFT code, r²SCAN DFPT Γ-point phonons with their ground state (37 atoms, 80 k-points): 26 min on 16 vCPUs (AMD EPYC).", "pydefect, finite-size charge corrections, 20 runs: 2 to 4 s each on 4 vCPUs (AMD EPYC), summing to 58 s.", "Its runs, timed or not, include those on the perfect crystal, and the semilocal search for the defect's structures."]}}